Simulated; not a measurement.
{"formula": "K2Au2NpSe4", "space_group": "C2/m", "property": "refractive index and optical absorption", "method": {"name": "r²SCAN+rVV10 by independent particles, moved to HSE06's gap, without excitons, local fields, phonons or spin–orbit coupling", "program": "dft", "known_error": "We have no test on magnets, and in our tests on 54 other crystals with direct gaps over 1.2 eV, it missed the refractive index measured below the gap by 3% on average."}, "notes": ["Spin–orbit coupling, which is left out, splits a partly filled f shell, and may change the gap and this spectrum markedly.", "The onsets share the error of HSE06's gap. We have no test on such magnets, and in our tests on four magnetic dioxides of actinides HSE06 missed the measured gap by 0.3 eV on average.", "The remaining notes are on the crystal's structure and ground state.", "A partly filled 5f shell has several states in r²SCAN, and a calculation can end in one that is up to 0.1 eV per atom above the lowest, with another gap and another ranking of the magnetic orders.", "The ground state's moments on neptunium are the spins alone, without the orbital moments that spin–orbit coupling brings. The real moments on neptunium, and their order, may be quite different, or they may vanish.", "r²SCAN puts the filled 5f levels of neptunium too high and the empty ones too low, so the real gap may be much wider than r²SCAN's.", "The ground state's band edges weren't searched for again with spin–orbit coupling, so its gap with that may be too wide. The ground state's two gaps alone don't show whether spin–orbit coupling has inverted the bands.", "With spin–orbit coupling a gap in r²SCAN+rVV10 is usually too narrow, unless the bands are inverted, so it needn't be nearer the real one than the gap without.", "r²SCAN+rVV10 can choose the wrong magnetic order, or give one to a crystal that really has none."], "caution": "Some of these results are doubtful; see the notes after them.", "values": {"refractive_index_at_long_wavelengths": 2.75, "electronic_permittivity": 7.58, "refractive_index_at_589_nm": 3.14, "refractive_index_at_589_nm_by_polarisation": {"perpendicular to the ab plane": 2.74, "at 5° from b": 3.06, "at 5° from a": 3.56}, "birefringence_at_long_wavelengths": 0.352, "birefringence_at_589_nm": 0.822, "abbe_number": null, "onset_of_direct_absorption_at_1_per_μm_eV": 1.24, "onset_above_band_gap_eV": 0.18, "onset_of_direct_absorption_at_10_per_μm_eV": 2.17, "direct_absorption_at_589_nm_per_μm": 7.4, "efficiency_of_an_ideal_solar_cell_0.5_μm_thick_by_direct_absorption_percent": 26.2}, "structure": {"cell": {"a": 15.067, "b": 4.165, "c": 7.906, "beta": 110.29}, "sites": [["K", "4i", 0.1335, 0, 0.5788], ["Au", "4i", 0.3222, 0, 0.0104], ["Np", "2a", 0, 0, 0], ["Se", "4i", 0.1961, 0, 0.2093], ["Se", "4i", 0.4905, 0, 0.247]], "relaxed_in": "r²SCAN+rVV10", "starting_structure": "a calculated one from the Alexandria database"}, "ground_state": {"method": "r²SCAN+rVV10", "program": "dft", "energy_above_hull_meV_per_atom": 38, "magnetic_order": "antiferromagnetic"}, "notes_on_the_results": {"notes": ["Every transition is moved up by 0.66 eV, which makes the least direct gap 1.19 eV, as in HSE06. The band gap in HSE06 is 1.06 eV, and without phonons nothing is absorbed between the two.", "The transition across r²SCAN+rVV10's least direct gap is weak: its Kane energy 2|p|²/m is 0.04 eV, as a mean over polarisations. The first transition at that point whose mean Kane energy is 1 eV or more lies 2.50 eV higher.", "Some polarisation reaches 1 per μm at 1.19 eV, and at 1.75 eV all of them do, a spread of 0.56 eV. The first polarisation lies at 6° from b and the last at 5° from c, 89° apart.", "Up to 8 eV, the mean ε₂, smoothed by 0.1 eV, has a peak of 7.0 at 4.1 eV.", "Light of 589 nm lies above the direct gap, so the index there is the real part of a complex one, which we haven't tested and which can change fast with the wavelength. The mean index doesn't rise from 656 nm to 486, where it is 3.07 and 2.97, so it has no Abbe number.", "Sunlight (AM1.5G) offers 45.1 mA/cm² above the band gap of 1.06 eV, of which a film 500 nm thick on a mirror, with no reflection at its front, absorbs 37.1 by direct transitions. With only the radiative loss of a perfect absorber with that gap, a film's efficiency would be 26.2%. That is as uncertain as the absorption near the edge.", "The shift exceeds the gap that it corrects, so the strength of the absorption near the edge is uncertain. Where that absorption is strong, the index is uncertain too, even at long wavelengths. In a magnet one shift for all transitions is crude, and those within an ion's own shell, which colour many such crystals, are missing. Its magnetic order, with its orbitals, has less symmetry than the given structure, and so adds to any difference between polarisations. Domains, or warmth, would average that part out. With Np, spin–orbit coupling could lower the edge by anything from almost nothing to about 1.2 eV, and no value from this spectrum is corrected for that. If p, d or f levels of Au and Np form a band edge, spin–orbit coupling mixes them, which can brighten a weak or forbidden transition, though not one that parity forbids, and can shrink the spread between polarisations. r²SCAN+rVV10 misplaces the f levels of Np, so the transitions from or to them are unreliable."]}, "run_times": {"this_property": ["HSE06 single point with band energies (18 atoms, 3×3×3 k-mesh, bands at 8 k-points, spin-polarised): 22 min on 32 vCPUs (Intel Xeon).", "PBEsol+U single point, with its SCF unconverged (18 atoms, 8 k-points, spin-polarised): 4.4 min on 4 vCPUs (Intel Xeon).", "PBEsol+U single point, 2 runs (18 atoms, 8 k-points, spin-polarised): 35 s to 12 min each on 4 vCPUs (Intel Xeon).", "PBEsol+U search for the lowest filling of the orbitals (18 atoms, 8 k-points, spin-polarised, light settings): 10 min on 4 vCPUs (Intel Xeon).", "HSE06 single point with band energies, with its SCF unconverged, 2 runs (18 atoms, 3×3×3 k-mesh, bands at 8 k-points, spin-polarised): 7.6 to 13 min each on 32 vCPUs (Intel Xeon).", "r²SCAN+rVV10 single point with independent-particle optics, with its SCF unconverged, 2 runs (18 atoms, 100 k-points, spin-polarised): 5.0 min (1 k-point for the optics, 52 empty bands) and 13 min (108 empty bands) on 16 vCPUs.", "r²SCAN+rVV10 single point with independent-particle optics (18 atoms, 100 k-points, 108 empty bands, k·p interpolation between the k-points, spin-polarised): 42 min on 32 vCPUs (Intel Xeon).", "r²SCAN+rVV10 single point with independent-particle optics (18 atoms, 100 k-points, 1 k-point for the optics, 52 empty bands, spin-polarised): 4.5 min on 16 vCPUs (AMD EPYC).", "Together these used 53 vCPU-hours."]}}